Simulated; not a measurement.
{"formula": "Ta4VMo5", "space_group": "P4/mmm", "property": "optical response and colour of a metal", "method": {"name": "r²SCAN", "program": "dft", "known_error": "In our tests on 21 metals, its reflectance near 633 nm missed the measured one by 4 percentage points in the median, but by 19 to 28 in copper, TiN and AuAl₂, and in an earlier test by 38 in VN."}, "notes": ["The spectrum is that of independent particles, without local fields or spin–orbit coupling. The free electrons' damping isn't calculated, but taken as 0.1 eV. The transitions between bands are smeared by 0.1 eV, and their lifetimes, which would smooth peaks and dips, are left out.", "A reflectance is a flat surface's at normal incidence, and the colour is that of its mirror reflection in daylight. They and ε are means over polarisations. The film is free-standing and has that mean ε, and the sunlight is AM1.5G. The sphere is far smaller than the wavelength, and a value for a range is a mean over photon energy.", "The lowest plasmon is taken as the first energy at which ε₁ rises through zero with an ε₂ under 2, or under 5 if that zero is sharp. The strongest peak of energy loss can lie far higher. Over 8 eV ε₁ often grazes zero, so the plasmon can be many eV wide, and another zero could have counted. Its energy hasn't been tested against measurement."], "structure": {"cell": {"a": 3.189, "c": 15.921}, "sites": [["Ta", "2g", 0, 0, 0.1956], ["Ta", "2g", 0, 0, 0.3984], ["V", "1a", 0, 0, 0], ["Mo", "1d", 0.5, 0.5, 0.5], ["Mo", "2h", 0.5, 0.5, 0.0936], ["Mo", "2h", 0.5, 0.5, 0.2966]], "relaxed_in": "r²SCAN", "starting_structure": "a calculated one from the Alexandria database"}, "values": {"unscreened_plasma_energy_of_free_electrons_eV": 7.61, "least_unscreened_plasma_energy_over_polarisations_eV": 7.15, "polarisation_of_plasmon_and_onset": "none, as they are those of the mean ε", "lowest_plasmon_eV": 11.65, "interband_onset_eV": null, "reflectance_percent": {"450 nm": 53, "550 nm": 52, "633 nm": 54, "650 nm": 56}, "permittivity_at_633_nm": {"ε1": -2.0, "ε2": 18}, "interband_ε2": {"0.5 eV": 48, "0.75 eV": 32, "1 eV": 28, "1.25 eV": 28, "1.5 eV": 23, "2 eV": 17, "3 eV": 20, "5 eV": 17}, "plasmonic_quality_−ε1/ε2_at_633_nm": 0.11, "colour_CIELAB": {"L*": 78, "a*": 1, "b*": -1, "C*": 1}, "sunlight_absorbed_by_an_opaque_piece_percent": 34, "daylight_through_a_10_nm_film_percent": 22, "width_of_hyperbolic_range_eV": 0.0, "absorption_of_a_small_sphere_in_water_um2_per_um3": {"400 to 700 nm": 12, "700 to 1350 nm": 4.2}, "mean_interband_ε2_from_800_to_2500_nm": 31}, "ground_state": {"method": "r²SCAN", "program": "dft", "energy_above_hull_meV_per_atom": 31, "magnetic_order": "none"}, "notes_on_the_results": {"notes": ["The free electrons' plasma energy is 7.61 eV (7.8 across c and 7.2 along c). The mean ε₁ first rises through zero at 2.05 eV, but with an ε₂ of 18 that is too damped to count as a plasmon. The lowest zero that is sharp, or has little loss, is the plasmon at 11.65 eV.", "Up to 8 eV, the mean ε₂ of the transitions between bands has a local peak of 22 at 4.3 eV. It is already over 1 at 0.3 eV, the lowest energy that is looked at, so no onset is given. A clear window, in which it stays under 1 just above the plasmon, is looked for only where the plasmon lies under 5 eV.", "The absorption of a small sphere of it in water has no strong, clear peak between 0.5 and 5 eV, but rises to 30 μm² per μm³ by 5 eV. The sphere's plasmon needs ε₁ near −3.5 and a small ε₂.", "From 2.98 eV to 3.19 eV, ε₁ is negative for one polarisation and positive for another. But to count as hyperbolic it has to be larger in size than ε₂ in both, and no such range is 0.05 eV wide. Within that stretch it comes nearest at 3.08 eV, where ε is −0.31 + 20i across c and 2.6 + 20i along c."]}, "run_times": {"this_property": ["r²SCAN single point with independent-particle optics (10 atoms, 392 k-points, 169 bands, k·p interpolation between the k-points): 2.7 min on 4 vCPUs (AMD EPYC)."]}}